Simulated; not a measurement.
{"formula": "LiSrAl3N4", "space_group": "P-1", "property": "the gap and the moments in a hybrid functional", "method": {"name": "a hybrid functional, starting from the crystal as relaxed in r²SCAN", "program": "dft", "settings": {"hybrid": "PBE0"}, "run_in": "PBE0", "as_run": ["The DFT code calculated the crystal as relaxed in r²SCAN, with no atom moved, in PBE0, which has 25% exact exchange at every range, with the rest of exchange and correlation from PBE."], "in_general": "Bands and any moments are made self-consistent in the hybrid from the ground state's magnetic order, with atoms held and without spin–orbit coupling. The less a crystal screens, the more exact exchange it needs. In our tests against 125 nonmagnetic solids' measured gaps, HSE06 was mostly nearer where PBE0 gave under 5 eV, which averaged 0.5 too wide. PBE0 was nearer above. Beyond 6.5 eV both fell short. The DFT code gives the levels and the moments, and our own scripts find the band edges among them."}, "notes": ["The DFT code calculated the crystal as relaxed in r²SCAN, with no atom moved, in PBE0, which has 25% exact exchange at every range, with the rest of exchange and correlation from PBE."], "structure": {"cell": {"a": 5.838, "b": 7.473, "c": 9.917, "alpha": 83.63, "beta": 76.83, "gamma": 79.59}, "sites": [["Li", "2i", 0.0313, 0.1738, 0.3881], ["Li", "2i", 0.2897, 0.3203, 0.8552], ["Sr", "2i", 0.4762, 0.1159, 0.1283], ["Sr", "2i", 0.4957, 0.366, 0.3727], ["Al", "2i", 0.031, 0.939, 0.1244], ["Al", "2i", 0.0524, 0.4543, 0.6232], ["Al", "2i", 0.0635, 0.7035, 0.8669], ["Al", "2i", 0.3216, 0.057, 0.6003], ["Al", "2i", 0.325, 0.5597, 0.1019], ["Al", "2i", 0.3318, 0.7915, 0.3525], ["N", "2i", 0.1144, 0.4171, 0.2202], ["N", "2i", 0.1263, 0.145, 0.9957], ["N", "2i", 0.1507, 0.6324, 0.4716], ["N", "2i", 0.1589, 0.9093, 0.7387], ["N", "2i", 0.3018, 0.7908, 0.1674], ["N", "2i", 0.331, 0.2952, 0.6438], ["N", "2i", 0.3373, 0.0228, 0.4117], ["N", "2i", 0.3488, 0.5686, 0.9075]], "relaxed_in": "r²SCAN", "starting_structure": "a calculated one from the Materials Project"}, "values": {"band_gap_by_PBE0_in_eV": 4.82}, "notes_on_the_results": {"notes": ["Band gap (PBE0): 4.82 eV, indirect, from a point near k = (0.13, 0.33, 0.5) to the zone-boundary point k = (0.5, 0.5, 0.5). The least direct gap is 5.12 eV, at a point near k = (0.22, 0.39, 0.54). r²SCAN's own gap is 3.45 eV, and its least direct gap is 3.65 eV. Here k is in the reciprocal axes of the conventional cell."]}, "run_times": {"this_calculation": ["PBE0 single point with band energies (36 atoms, 18 k-points, bands at 8 k-points): 34 s on 16 vCPUs (AMD EPYC)."]}}